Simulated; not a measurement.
{"formula": "Bi2O3", "space_group": "P2_1/c", "property": "point defect", "of": {"defect": "S on O's site", "site": ["O", "4e", 0.0712, 0.1324, 0.825]}, "method": {"name": "r²SCAN supercell at one k-point, searched from several starting structures in PBEsol, relaxed in VASP, given its energies by single points in our DFT code, corrected for its size, and set against HSE06's band edges", "program": "VASP 6.6.1 for the supercells' structures, with our DFT code for their energies, our DFT code for the band edges and the permittivity, and pydefect 0.10.1 for the correction", "known_error": "This sort of defect wasn't checked systematically, but donors' levels deeper than 0.1 eV were 0.4 eV from measured ones on average, and anion vacancies' 0.6 eV; formation energies were 0.5 eV off for Schottky and Frenkel pairs, nearly all in halides, and a like calculation of neutral oxygen vacancies was 0.8 eV off. All those tests but the oxygen vacancies' had VASP's energies for the supercells, and not our DFT code's. The cells weren't relaxed again in our DFT code, which would usually change the energies only slightly. A capture's relaxation and emission peak are more sensitive to that."}, "notes": ["The remaining notes are on the crystal's structure and ground state.", "With spin–orbit coupling a gap in r²SCAN is usually too narrow, so it needn't be nearer the real one than the gap without."], "caution": "Some of these results are doubtful; see the notes after them.", "structure": {"cell": {"a": 9.309, "b": 7.342, "c": 10.114, "beta": 102.54}, "sites": [["Bi", "4e", 0.073, 0.1275, 0.1643], ["Bi", "4e", 0.2103, 0.5943, 0.0732], ["Bi", "4e", 0.2909, 0.1152, 0.9335], ["Bi", "4e", 0.4149, 0.5958, 0.8189], ["O", "4e", 0.0712, 0.1324, 0.825], ["O", "4e", 0.2163, 0.5614, 0.5748], ["O", "4e", 0.2217, 0.0466, 0.3434], ["O", "4e", 0.2683, 0.1966, 0.6136], ["O", "4e", 0.3068, 0.6419, 0.2838], ["O", "4e", 0.4187, 0.6481, 0.0304]], "relaxed_in": "r²SCAN", "starting_structure": "a calculated one from the Materials Project"}, "values": {"host_band_gap_eV": 3.34, "stable_charges": [4, 3, 2, 0], "further_charges_may_be_stable": true, "transition_levels": [{"charges": "+4/+3", "above_valence_band_eV": null, "below_conduction_band_eV": null}, {"charges": "+3/+2", "above_valence_band_eV": 0.8, "below_conduction_band_eV": 2.54}, {"charges": "+2/0", "above_valence_band_eV": 0.9, "below_conduction_band_eV": 2.44}], "formation_energy_with_fermi_level_at_valence_band_top_eV": {"+4": null, "+3": -1.25, "+2": -0.45, "+1": 0.7, "0": 1.34}, "formation_energy_with_fermi_level_in_mid_gap_eV": 1.34, "growth_for_these_energies": {"favours_the_defect": "most", "chemical_potentials_from_elements_at_0_K_eV": {"S": -1.33, "O": -2.12}, "in_equilibrium_with": ["elemental Bi", "solid Bi₁₄O₂₀(SO₄) from the Materials Project"]}, "unpaired_electrons": {"+4": null, "+3": 1, "+2": 0, "0": 0}, "capture_of_a_carrier": {"charge_before": 2, "captures": "electron", "zero_phonon_line_eV": 2.18, "relaxation_energy_eV": 1.83, "mean_phonon_energy_meV": 16, "huang_rhys_factor": 116.1, "classical_barrier_to_nonradiative_capture_eV": 0.02, "emission_peak_if_radiative_eV": null, "emission_width_at_300_K_eV": null}}, "ground_state": {"method": "r²SCAN", "program": "our DFT code", "energy_above_hull_meV_per_atom": 10, "magnetic_order": "none"}, "notes_on_the_results": {"notes": ["Charges from +4 to −2 were calculated, in a supercell of 80 atoms whose images lie 11.9 Å apart. There, at one mean-value k-point, away from Γ, VASP relaxed 26 defect structures with PBEsol, and then, with r²SCAN, the best at each charge that the defect held. A relaxation stops, often at its first step in the second functional, once it is predicted to gain under 4 meV more in the first or 8 meV in the second, and that gain is counted. One that runs out of steps may have up to 50 meV left. The size correction (after Kumagai and Oba) uses a static permittivity of 22 to 86 by axis. Of three sites it is on the one that is lowest at a charge of 0, by 0.38 and 0.48 eV in PBEsol. Its other charges were started only there, and on another site its levels may differ. Of the six sites that O has, only three were calculated.", "Aligned by the mean electrostatic potential, HSE06's valence-band top lies 0.45 eV below r²SCAN's, and its conduction-band bottom 0.18 eV above r²SCAN's, whose gap is 2.71 eV with the supercell's settings. These values leave out spin–orbit coupling, which narrows the ground state's gap by 0.24 eV. Unless it is said below, a deep level stays put while those edges move, so its depth changes by that edge's shift.", "The formation energies and levels are from single points in our DFT code with r²SCAN, at the same k-point, on the structures that VASP relaxed: the perfect cell's and the defect's at charges of +4, +3, +2, +1, 0, −1 and −2, and also as the trapped hole distorts it. The elements' energies are our DFT code's too, as the chemical potentials are. The structures, the spins, the orbitals that decide which states count and the relaxation that follows a capture are VASP's. So are r²SCAN's own gap and band edges above, and the energy by which the perfect crystal traps a carrier, which therefore compares only roughly with the energies here.", "The level (+2/0) takes more than one electron at once (negative U), and there the charge +1 lies 0.26 eV higher.", "At a charge of 0, it has 3 Bi at 2.53 to 2.72 Å and 2 O at 2.87 to 3.02 Å, where O had 3 Bi at 2.10 to 2.40 Å and 2 O at 2.73 to 3.10 Å, and lies 0.4 Å off the site. At a charge of +2, it has 1 O at 1.67 Å, where O had 3 Bi at 2.10 to 2.40 Å (of which 3 Bi are now 2.58 to 3.34 Å away), and lies 0.7 Å off the site, and 2 Bi atoms have moved 0.6 to 0.7 Å away from the defect's site. At a charge of −2, it has 4 Bi at 2.56 to 3.00 Å, where O had 3 Bi at 2.10 to 2.40 Å, and lies 0.6 Å off the site, and one O atom has moved 1.4 Å towards the defect's site. At a charge of +3, with one unpaired electron and 75% of the atoms' spin on one S and one O, it has 1 O at 1.60 Å, where O had 3 Bi at 2.10 to 2.40 Å (of which 3 Bi are now 2.68 to 3.66 Å away), and lies 1.2 Å off the site, and one Bi atom has moved 1.1 Å away from the defect's site. At a charge of +4, it has 3 Bi at 2.50 to 2.75 Å and 1 O at 3.00 Å, where O had 3 Bi at 2.10 to 2.40 Å and 1 O at 2.73 Å, and lies 0.5 Å off the site, and 2 O atoms have moved 1.0 to 1.1 Å off their sites.", "At a charge of +2 the defect can capture an electron from the conduction-band bottom, which frees 2.18 eV. The atoms then move, by 14.5 amu^½ Å in mass-weighted distance, and give 1.83 eV to phonons, so the emission peaks at 0.36 eV. Of that relaxation, 0.21 eV is the correction for the cell's size, mostly for the ions' polarisation beyond it. The motion and its forces are only those within the cell. By the forces that set off that motion, the phonons' mean energy is 16 meV, and so the Huang–Rhys factor is 116. That makes the band 0.40 eV wide at half its height in the cold, and 0.73 eV at 300 K. The two states' parabolas cross 0.02 eV up, which is the classical barrier to capture without light. Any error in HSE06's gap passes into these energies. This capture is at the level (+2/+1), 1.16 eV above the valence-band top and 2.18 eV below the conduction-band bottom. That isn't among the levels above, since the state at a charge of +1 misses being stable by 0.26 eV where it comes nearest. In that state, with one unpaired electron and 37% of the atoms' spin on one S and one O, it has 3 Bi at 2.58 to 2.74 Å and 2 O at 2.87 to 3.08 Å, where O had 3 Bi at 2.10 to 2.40 Å and 2 O at 2.73 to 3.10 Å, and lies 0.3 Å off the site. Stiff modes rule the phonons' mean energy, so the Huang–Rhys factor is a lower bound. By these energies so much of what the capture frees goes to phonons that it would hardly give light, so its peak and width are only for information. The electron is taken from its band's edge, though by this method it first traps itself in this crystal, by perhaps 0.28 eV, which would lower the zero-phonon line by as much. In our tests in GaN, this method's emission peaks were 0.15 to 0.9 eV too low.", "That near the valence-band top, and at so high a charge, (+4/+3) may not lie in the gap at all, given the error of the correction for the cell's size.", "At a charge of −2, but for the move of the conduction-band bottom to HSE06's, electrons are bound hardly more deeply than in the perfect crystal, if at all, and may lie on the host. So that charge isn't counted. Whether a charge more negative than 0 is stable isn't known, since that turns on an energy that this method can't give.", "These numbers aren't settled, and are only for information. With the Fermi level at the valence-band top, the formation energy came out at 4.47 eV at a charge of −1 and 7.10 eV at −2. Counted from the valence-band top, the runs put the level (0/−2) at 2.88 eV.", "O₂ is taken as no richer than at 1000 K and 1 bar, and all else is at 0 K. With the Fermi level near enough to the valence-band top its energy is below zero, so it would form until it had pushed the Fermi level back.", "The level (+4/+3) lies inside r²SCAN's own valence band, and would leave the gap if it moved with that edge to HSE06's. By this method, the last hole at a charge of +4 is bound hardly more deeply, if at all, than one that traps itself in the perfect crystal, which gains 0.30 eV with its self-interaction avoided. So it may belong or pass to the host, and that charge may not be stable. No charge more positive than +4 was calculated, though it may reach one, so a level may be missing, and the formation energy too high. An electron that might trap itself beside it wasn't sought. Only the nearest neighbours are listed, so longer bonds may be left out. In such a compound of Bi, HSE06's gap may be too wide as well as too narrow, and the levels' depths err with it. The edges' error also passes into the formation energies of charged states, and of those with a shallow or localised carrier.", "With two or more holes, this defect may have a lower structure than the search found, since the atoms around it can then bond or move in more ways than were tried. So the values that this is likeliest to change aren't given, and the others are for the structures that were found.", "The remaining notes are on the crystal's structure and ground state.", "The crystal lies 10 meV per atom above another structure of this formula, a measured one (COD 1526458) in space group P2_1/c too but with its atoms arranged differently.", "The ground state's band edges weren't searched for again with spin–orbit coupling, so its gap with that may be too wide.", "Without spin–orbit coupling, a wide gap in r²SCAN of an oxide of Bi is typically within about 10% of the measured edge of absorption."]}, "run_times": {"this_property": ["Our DFT code, r²SCAN single point, 2 runs (40 atoms): 8 s (18 k-points) and 15 s (60 k-points) on 16 vCPUs (AMD EPYC).", "Our DFT code, HSE06 single point with band energies (40 atoms, 18 k-points, bands at 3 k-points): 5.5 min on 32 vCPUs (AMD EPYC).", "Our DFT code, r²SCAN single point with band energies (40 atoms, 36 k-points, bands at 4 k-points): 13 s on 16 vCPUs (AMD EPYC).", "Our DFT code, r²SCAN DFPT Γ-point phonons, permittivity and Born charges with their ground state (40 atoms, 24 k-points, further k-points of its own for the field's response): 4.1 min on 16 vCPUs (AMD EPYC).", "Our DFT code, r²SCAN DFPT Γ-point phonons with their ground state (40 atoms, 90 k-points): 15 min on 16 vCPUs (AMD EPYC).", "pydefect, finite-size charge corrections, 34 runs: 2 to 7 s each on 4 vCPUs (AMD EPYC), summing to 1.7 min.", "Our DFT code, r²SCAN single point, 9 runs (80 atoms, 1 k-point): from 34 s to 2.6 min (spin-polarised, charged cell) on 4 vCPUs (Intel Xeon), summing to 10 min.", "Our DFT code, r²SCAN single point with band energies (40 atoms, 36 k-points, bands at 12 k-points): 87 s on 4 vCPUs (Intel Xeon).", "Its runs, timed or not, include those on the perfect crystal, and any on an element, but not those behind its hull of competing phases."]}}